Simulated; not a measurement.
{"material": "amorphous Al₇₈Si₂₂ oxynitride with 20% N", "family": "silicate glasses and oxynitrides", "design": {"base": "Al", "second": "Si", "second_percent": 22, "third": null, "third_percent": 0, "fourth": null, "fourth_percent": 0, "nitrogen": 20}, "nominal_atomic_percent": {"Al": 31.66, "N": 11.88, "O": 47.53, "Si": 8.93}, "method": "The learned potential PET-MAD-S 1.6 cooled 6 melts of about 101 atoms (starting temperature 3700 to 4200 K) at 82 to 92 K/ps, with its pressure corrected to DFT's, to 45% of their starting temperature, and then to 300 K in a few ps. r²SCAN+rVV10 then relaxed each glass's atoms and volume at 0 K. Springs kept the hot anions from pairing. So fast a quench leaves more disorder than a real glass has, and the composition may really crystallise or unmix. VASP then calculated the cells in r²SCAN+rVV10 at one k-point, without spin. A cell counts as relaxed if no force is over 0.15 eV/Å. A learned potential proposes how the ions follow a strain or a field, and directions in which it slides are pinned. That can leave one cell's modulus a fifth too high. The moduli are Voigt's averages, an upper bound. Neighbours are counted within 1.32 times the cation's usual distance to its three nearest anions, and their means are over the cations. The mean bond length averages each kind of bond's median. The formation energy is from the elements' crystals and molecules, whose runs had their own cutoff and k-meshes, with no correction. The electrons' responses are plain r²SCAN's. The spectrum is of independent electrons on a finer mesh, with the empty bands raised by HSE06's shift. Tauc's line is fitted where α is 30,000 to 200,000 per cm, and no gap is given where it ends well below the cells' lowest transitions. The index is at 633 nm, from ε∞ in a finite field, with that spectrum's dispersion.", "check_against_measurements": {"summary": "Against measurements on dense films and bulk glasses of oxides and oxynitrides, this method's mean error, and its root-mean-square error in a change, were: density 1% low and 5% (45 cases); Young's modulus 18% low and 21% (29 cases); index 1% high and 3% (34 cases); dielectric constant κ 3% low and 37% (76 cases); Tauc gap 13% low and 23% (31 cases, and 1 with no value). Over amorphous materials of all sorts, they were 1% high and 2% for 50 bond lengths, and 1% high and 13% for 53 coordination numbers. No formation energy or thermal conductivity was compared.", "properties": {"density": {"bar": "met", "least_change_taken_as_resolved": "12%"}, "Young's modulus": {"bar": "missed, with an error in a change of 21% (23% among films), against a bar of 11% and 64% for predicting no change", "least_change_taken_as_resolved": "26%"}, "refractive index": {"bar": "missed, with an error in a change of 4.1% among films, against a bar of 3.5% and 19% for predicting no change", "least_change_taken_as_resolved": "7%"}, "dielectric constant κ": {"bar": "missed, with an error in a change of 37% (45% among films), against a bar of 15% and 90% for predicting no change", "least_change_taken_as_resolved": "57%"}, "Tauc gap": {"bar": "missed, with an error in a change of 23%, against a bar of 9% and 39% for predicting no change", "least_change_taken_as_resolved": "26%"}, "mean bond length": {"bar": "missed, with an error in a change of 2.7% among films, against a bar of 2% and 22% for predicting no change", "least_change_taken_as_resolved": "4%"}, "mean coordination number": {"bar": "missed, with an error in a change of 13% (15% among films), against a bar of 10% and 69% for predicting no change", "least_change_taken_as_resolved": "17%"}}}, "density_g_per_cm3": {"mean": 3.038, "standard_error": 0.015, "cells": 6}, "youngs_modulus_gpa": {"mean": 161.888, "standard_error": 4.64, "cells": 6}, "refractive_index": {"mean": 1.73, "standard_error": 0.005, "cells": 4}, "static_dielectric_constant": {"mean": 8.356, "standard_error": 0.31, "cells": 4}, "tauc_gap_ev": {"mean": 5.209, "standard_error": 0.092, "cells": 4}, "mean_coordination": {"mean": 4.374, "standard_error": 0.025, "cells": 6}, "mean_bond_length_angstrom": {"mean": 1.801, "standard_error": 0.002, "cells": 6}, "formation_energy_ev_per_atom": {"mean": -2.725, "standard_error": 0.007, "cells": 6}, "reuss_lower_bound_on_youngs_modulus_gpa": 152.041, "neighbours": {"Al": {"N": {"number": 0.969, "median_distance_angstrom": 1.888}, "O": {"number": 3.51, "median_distance_angstrom": 1.821}}, "N": {"Al": {"number": 2.583, "median_distance_angstrom": 1.888}, "Si": {"number": 1.0, "median_distance_angstrom": 1.707}}, "O": {"Al": {"number": 2.34, "median_distance_angstrom": 1.821}, "Si": {"number": 0.5, "median_distance_angstrom": 1.646}}, "Si": {"N": {"number": 1.333, "median_distance_angstrom": 1.707}, "O": {"number": 2.667, "median_distance_angstrom": 1.646}}}, "spectrum": {"note": "Near and below the gap it includes the defect states that so fast a quench leaves.", "photon_energy_ev": [4.2, 4.7, 5.2, 5.7, 6.2, 6.7, 7.2, 7.7, 8.2], "epsilon_2": [0.001, 0.014, 0.039, 0.095, 0.238, 0.421, 0.634, 0.997, 1.313]}, "notes_on_the_results": {"remarks": ["HSE06's highest filled and lowest empty levels at Γ, which may be a defect's, lie 4.41, 4.26, 4.61, 4.45 eV apart in the cells. It puts the six levels on each side of the gap 0.98 eV further apart, on average, than r²SCAN does.", "Tauc's line is fitted to the cells' mean r²SCAN spectrum of independent electrons, raised by that much, where α is 30,000 to 200,000 cm⁻¹. α first reaches 10,000 cm⁻¹ at 5.45 eV and 100,000 cm⁻¹ at 7.05 eV.", "The cells' own indices are 1.740, 1.730, 1.715, 1.735, and those cells' mean density is 3.026 g/cm³."]}, "run_times": ["melt and quench on the learned potential PET-MAD-S 1.6 (with VASP's single points, to correct its pressure), 6 runs (101 atoms): 2,964 to 5,857 s each on 4 vCPUs (AMD EPYC, Intel Xeon).", "r²SCAN+rVV10 relaxation in VASP, 6 runs (101 atoms): 212 to 661 s each on 16 vCPUs (AMD EPYC, Intel Xeon).", "r²SCAN response to a field in VASP, 4 runs (101 atoms): 616 to 1,131 s each on 16 vCPUs (AMD EPYC).", "r²SCAN+rVV10 force constants in VASP, 4 runs (101 atoms): 408 to 669 s each on 16 vCPUs (AMD EPYC).", "r²SCAN+rVV10 elastic constants in VASP, 6 runs (101 atoms): 649 to 1,025 s each on 16 vCPUs (AMD EPYC, Intel Xeon).", "HSE06 levels in VASP, 4 runs (101 atoms): 93 to 116 s each on 16 vCPUs (AMD EPYC).", "r²SCAN optical spectrum in VASP, 4 runs (101 atoms): 269 to 437 s each on 16 vCPUs (AMD EPYC, Intel Xeon)."]}